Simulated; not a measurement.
{"material": "Zr5AlPb3", "space_group": "P6_3/mcm (193)", "method": "Plane-wave PAW DFT in our DFT code, on a perfect, fully ordered crystal, which may really be disordered, or stable only at another pressure or temperature. The main method, r²SCAN, relaxed it at 0 K within its space group, and searched its primitive cell for a lower electronic or magnetic state. Its Fermi surface is in r²SCAN, PBEsol, LAK (the meta-GGA of Lebeda, Aschebrock and Kümmel), HSE06 and r²SCAN with spin–orbit coupling, all from that structure and any moments, with no further search. Spin–orbit coupling is left out unless it's named. The interpolated bands were cut into sheets at a row of energies, for a thermal mean at 295 K, and Chambers's formula was summed over the electrons' semiclassical orbits on them, without magnetic breakdown. Except in any section on phonons, the scattering isn't calculated. Every state is assumed to have either the same mean free path λ or the same relaxation time, whose size then cancels from the weak-field Hall coefficient. In r²SCAN, PBEsol, LAK, HSE06 and r²SCAN with spin–orbit coupling the sheets are the program's coarser ones, since the run with the usual ones failed. The Hall tensors for assumed scattering in r²SCAN, PBEsol, LAK, HSE06 and r²SCAN with spin–orbit coupling, at 295 K, and any bands' parts of them, come instead from further runs, in which our own code summed the weak-field limit of Chambers's formula over the sheets' triangles, with no orbits. Those sheets were cut at the usual accuracy.", "definitions": "The Hall tensor R is that of E = (R B) × J, and is negative for electrons. Its mean is a third of its trace. The Hall density is 1/|eR|, from that mean, and counts the carriers only for a single round pocket. ρλ is the resistivity times an equal path, and its mean is that of the mean conductivity. The Hall mobility is the size of the mean R over the mean resistivity, so in an anisotropic metal it mixes directions. It's left out where the anisotropy is extreme, or puts it above the mobility for every choice of axes. The ballistic conductance is per area of the named plane. x lies along a, y in the plane of a and b, and z at right angles to both.", "tests": "Our tests, as shares of a Hall tensor's largest component (or of 0.5e-10 m³/C, if that is more), for assumed scattering: in the main method, finer meshes and sheets moved about 4,000 metals' tensors at 0 K by a median 0.3%, about one in 100 by over 10%, and the worst by 56%. Our own sum over the triangles stands in for the orbits where the usual sheets failed, where ρλ differs over tenfold between directions, or where the tensors at 0 and 295 K lie very far apart. In PBEsol, VASP with BoltzTraP2 repeated 131 cells of up to 8 atoms within a median 2.5% for equal paths and 5% for equal times, though a tenth were over about 20% off, and the worst 73%. The finer settings moved the mean transverse magnetoresistance at 100 T nm by a median 0.3% of itself and up to 20%, where it's over 0.001%. HSE06's k-mesh is twice as coarse as the others', and neither it nor the phonons' meshes were tested.", "lab_check": "Our Hall coefficients missed their lab check, which was fixed beforehand for equal paths. In 15 nonmagnetic compounds at room temperature, two of them silicides and none an aluminide, the main method's differed from the measured ones by a median 59%, with one sign wrong, and 5 of 14 elements' signs were wrong too. For equal times the compounds' differed by 57%, with no sign wrong. With the phonons' own scattering they differed by 39%, with no sign wrong, in the 14 that gave a value. Most of the measurements are of films or were read off figures, and three doubtful ones were left out. Other studies of three of our worst misses, which we looked for only afterwards, differ from those used by up to tenfold and lie nearer to ours, so these figures may overstate our errors up to twofold.", "series": ["Crystals in P6_3/mcm with 6 Pb, 4+6 Zr and 2 X in the primitive cell: Hall coefficients", "Crystals in P6_3/mcm with 2 Al, 4+6 Zr and 6 X in the primitive cell: Hall coefficients"], "doubts": ["Some of these results are doubtful; see the notes after them."], "with_the_phonons'_scattering": "Its phonons weren't calculated, so its stability is unchecked too.", "Hall_coefficient_at_295_K_for_assumed_scattering_1e-10_m3_C": {"r²SCAN": {"equal_mean_free_paths": {"field along a": -2.45, "field along c": 4.96, "mean": 0.022}, "equal_relaxation_times": {"field along a": -1.6, "field along c": 5.26, "mean": 0.688}}, "PBEsol": {"equal_mean_free_paths": {"field along a": -2.52, "field along c": 9.96, "mean": 1.64}, "equal_relaxation_times": {"field along a": -2.39, "field along c": 10.6, "mean": 1.96}}, "LAK": {"equal_mean_free_paths": {"field along a": -2.36, "field along c": 2.03, "mean": -0.895}, "equal_relaxation_times": {"field along a": -1.27, "field along c": 2.46, "mean": -0.028}}, "HSE06": {"equal_mean_free_paths": {"field along a": -2.16, "field along c": -1.61, "mean": -1.98}, "equal_relaxation_times": {"field along a": -1.2, "field along c": 0.15, "mean": -0.751}}, "r²SCAN with spin–orbit coupling": {"equal_mean_free_paths": {"field along a": -0.712, "field along c": 1.72, "mean": 0.097}, "equal_relaxation_times": {"field along a": -0.933, "field along c": 6.32, "mean": 1.49}}}, "its_mean_for_equal_paths": {"sign": "The methods disagree on its sign.", "range_across_methods_1e-10_m3_C": 3.62, "as_percent_of_their_mean_size": 390.0}, "from_that_mean": {"PBEsol": {"sign": "as of holes", "Hall_density_1e22_per_cm3": 3.8, "Hall_density_per_atom": 0.848, "Hall_mobility_for_each_nm_of_path_cm2_V_s": 0.719}, "LAK": {"sign": "as of electrons", "Hall_density_1e22_per_cm3": 6.97, "Hall_density_per_atom": 1.55, "Hall_mobility_for_each_nm_of_path_cm2_V_s": 0.388}, "HSE06": {"sign": "as of electrons", "Hall_density_1e22_per_cm3": 3.15, "Hall_density_per_atom": 0.702, "Hall_mobility_for_each_nm_of_path_cm2_V_s": 0.836}}, "by_band_in_r²SCAN_for_equal_paths": {"about": "The bands near the Fermi level, upwards in energy, but for those with next to no part. Two that a screw axis sticks together on a face of the zone count as one.", "bands": [{"percent_of_the_conductivity": 0.1, "part_of_the_mean_Hall_coefficient_1e-10_m3_C": 0.042}, {"percent_of_the_conductivity": 26.2, "part_of_the_mean_Hall_coefficient_1e-10_m3_C": 4.01}, {"percent_of_the_conductivity": 69.1, "part_of_the_mean_Hall_coefficient_1e-10_m3_C": -1.45}, {"percent_of_the_conductivity": 4.7, "part_of_the_mean_Hall_coefficient_1e-10_m3_C": -2.58}]}, "magnetoresistance": {"about": "The rise of the resistivity in a field, in % and to no finer than 0.001, for equal paths. It depends only on the field times the path. A mean is over fields and currents along x, y and z. These values have no lab check.", "transverse_mean": {"r²SCAN": {"100 T nm": 4.5, "1000 T nm": 84.0}, "PBEsol": {"100 T nm": 4.8, "1000 T nm": 90.0}, "LAK": {"100 T nm": 4.2, "1000 T nm": 79.0}, "HSE06": {"100 T nm": 4.0, "1000 T nm": 77.0}, "r²SCAN with spin–orbit coupling": {"100 T nm": 4.0, "1000 T nm": 77.0}}, "longitudinal_mean": {"r²SCAN": {"100 T nm": 1.9, "1000 T nm": 27.0}, "PBEsol": {"100 T nm": 2.2, "1000 T nm": 30.0}, "LAK": {"100 T nm": 1.7, "1000 T nm": 25.0}, "HSE06": {"100 T nm": 1.6, "1000 T nm": 24.0}, "r²SCAN with spin–orbit coupling": {"100 T nm": 1.4, "1000 T nm": 23.0}}, "in_r²SCAN_at_100_T_nm": {"field along x": {"current along x": 2.6, "current along y": 5.7, "current along z": 5.2}, "field along y": {"current along x": 5.7, "current along y": 2.6, "current along z": 5.1}, "field along z": {"current along x": 2.6, "current along y": 2.6, "current along z": 0.57}}}, "Fermi_surface": {"r²SCAN": {"rho_lambda_1e-16_ohm_m2": {"along a": 39.9, "along c": 12.5, "mean": 23.1}, "mean_speed_1e5_m_s": 3.39, "ballistic_conductance_1e15_S_m2": {"(0001)": 0.47, "(10-10)": 0.222, "(11-20)": 0.223, "(10-11)": 0.405}}, "PBEsol": {"rho_lambda_1e-16_ohm_m2": {"along a": 42.1, "along c": 11.9, "mean": 22.8}, "mean_speed_1e5_m_s": 3.2, "ballistic_conductance_1e15_S_m2": {"(0001)": 0.487, "(10-10)": 0.216, "(11-20)": 0.217, "(10-11)": 0.417}}, "LAK": {"rho_lambda_1e-16_ohm_m2": {"along a": 38.2, "along c": 12.9, "mean": 23.1}, "mean_speed_1e5_m_s": 3.48, "ballistic_conductance_1e15_S_m2": {"(0001)": 0.461, "(10-10)": 0.228, "(11-20)": 0.229, "(10-11)": 0.4}}, "HSE06": {"rho_lambda_1e-16_ohm_m2": {"along a": 39.0, "along c": 13.3, "mean": 23.7}, "mean_speed_1e5_m_s": 3.96, "ballistic_conductance_1e15_S_m2": {"(0001)": 0.448, "(10-10)": 0.222, "(11-20)": 0.223, "(10-11)": 0.39}}, "r²SCAN with spin–orbit coupling": {"rho_lambda_1e-16_ohm_m2": {"along a": 41.9, "along c": 14.1, "mean": 25.3}, "mean_speed_1e5_m_s": 3.11, "ballistic_conductance_1e15_S_m2": {"(0001)": 0.422, "(10-10)": 0.208, "(11-20)": 0.208, "(10-11)": 0.365}}}, "at_0_K": {"Hall_coefficient_1e-10_m3_C": {"r²SCAN": {"equal_mean_free_paths": {"field along a": -4.9, "field along c": 8.98, "mean": -0.273}, "equal_relaxation_times": {"field along a": -2.21, "field along c": 5.53, "mean": 0.369}}}, "largest_change_of_a_component_with_finer_meshes_and_sheets_in_r²SCAN": {"equal_mean_free_paths": {"1e-10_m3_C": 0.13, "percent_of_the_largest_component": 1.5}, "equal_relaxation_times": {"1e-10_m3_C": 0.025, "percent_of_the_largest_component": 0.5}}}, "copper_calculated_likewise": {"Hall_coefficient_at_295_K_1e-10_m3_C": {"with_the_phonons'_scattering": {"r²SCAN": -0.399, "PBEsol": -0.389, "RPBE": -0.477}, "equal_mean_free_paths": {"r²SCAN": -0.357, "PBEsol": -0.358, "LAK": -0.35, "HSE06": -0.375}, "equal_relaxation_times": {"r²SCAN": -0.452, "PBEsol": -0.453, "LAK": -0.444, "HSE06": -0.472}}, "transverse_magnetoresistance_at_100_T_nm_percent": {"r²SCAN": 0.027, "PBEsol": 0.027, "LAK": 0.027, "HSE06": 0.028}}, "structure_in_r²SCAN": {"conventional_cell": {"lengths_A": [8.8244, 8.8244, 5.9467], "angles_deg": [90.0, 90.0, 120.0]}, "primitive_vectors_A": [[8.8244, 0.0, 0.0], [-4.4122, 7.6422, 0.0], [0.0, 0.0, 5.9467]], "fractional_sites": [["Zr", 0.3333, 0.6667, 0.0], ["Zr", 0.6667, 0.3333, 0.5], ["Zr", 0.6667, 0.3333, 0.0], ["Zr", 0.3333, 0.6667, 0.5], ["Zr", 0.2665, 0.0, 0.25], ["Zr", 0.0, 0.2665, 0.25], ["Zr", 0.7335, 0.7335, 0.25], ["Zr", 0.7335, 0.0, 0.75], ["Zr", 0.0, 0.7335, 0.75], ["Zr", 0.2665, 0.2665, 0.75], ["Al", 0.0, 0.0, 0.0], ["Al", 0.0, 0.0, 0.5], ["Pb", 0.6137, 0.0, 0.25], ["Pb", 0.0, 0.6137, 0.25], ["Pb", 0.3863, 0.3863, 0.25], ["Pb", 0.3863, 0.0, 0.75], ["Pb", 0.0, 0.3863, 0.75], ["Pb", 0.6137, 0.6137, 0.75]]}, "notes_on_the_results": {"doubts": ["In HSE06 the program warned of a possible lower state, with a gap or unpaired spins, though true metals can get that warning too. None was searched for.", "In r²SCAN its bands' parts of the mean Hall coefficient for equal paths nearly cancel, so unequal scattering could change even its sign.", "In r²SCAN its ρλ differs 3.2-fold between directions, so a polycrystal's Hall coefficient can lie far from this mean.", "In LAK, HSE06 and r²SCAN with spin–orbit coupling the Hall tensor's terms change sharply with energy, which our row of energies may not resolve, so at 295 K it may be 10% off or more."]}, "run_times": ["r²SCAN relaxation of the crystal, with a search for lower electronic states, in our DFT code (18 atoms): 149 s on 32 vCPUs (Intel Xeon).", "r²SCAN Fermi sheets at 295 K, with their orbits in a magnetic field, in our DFT code, in which at least one calculation stopped for want of memory: 75 s on 16 vCPUs (AMD EPYC).", "r²SCAN Fermi sheets at 295 K, with their orbits in a magnetic field, in our DFT code (18 atoms): 310 s on 16 vCPUs (AMD EPYC 9755).", "r²SCAN Fermi sheets at 0 K, with their orbits in a magnetic field, in our DFT code, 2 runs (18 atoms): 48 to 73 s each on 16 vCPUs (AMD EPYC).", "PBEsol Fermi sheets at 295 K, with their orbits in a magnetic field, in our DFT code, in which at least one calculation stopped for want of memory: 67 s on 16 vCPUs (Intel Xeon).", "PBEsol Fermi sheets at 295 K, with their orbits in a magnetic field, in our DFT code (18 atoms): 289 s on 16 vCPUs (Intel Xeon).", "LAK Fermi sheets at 295 K, with their orbits in a magnetic field, in our DFT code, in which at least one calculation stopped for want of memory: 293 s on 16 vCPUs (Intel Xeon).", "LAK Fermi sheets at 295 K, with their orbits in a magnetic field, in our DFT code (18 atoms): 128 s on 16 vCPUs (Intel Xeon).", "HSE06 Fermi sheets at 295 K, with their orbits in a magnetic field, in our DFT code, in which at least one calculation stopped for want of memory: 140 s on 16 vCPUs (AMD EPYC).", "HSE06 Fermi sheets at 295 K, with their orbits in a magnetic field, in our DFT code (18 atoms): 95 s on 16 vCPUs (AMD EPYC).", "r²SCAN with spin–orbit coupling Fermi sheets at 295 K, with their orbits in a magnetic field, in our DFT code, in which at least one calculation stopped for want of memory: 217 s on 16 vCPUs (AMD EPYC).", "r²SCAN with spin–orbit coupling Fermi sheets at 295 K, with their orbits in a magnetic field, in our DFT code (18 atoms): 141 s on 16 vCPUs (AMD EPYC).", "r²SCAN Fermi sheets at 295 K, for the sum over their triangles, in our DFT code (18 atoms): 575 s on 16 vCPUs (AMD EPYC).", "PBEsol Fermi sheets at 295 K, for the sum over their triangles, in our DFT code (18 atoms): 849 s on 16 vCPUs (Intel Xeon).", "LAK Fermi sheets at 295 K, for the sum over their triangles, in our DFT code (18 atoms): 1,477 s on 16 vCPUs (Intel Xeon).", "HSE06 Fermi sheets at 295 K, for the sum over their triangles, in our DFT code (18 atoms): 931 s on 16 vCPUs (AMD EPYC).", "r²SCAN with spin–orbit coupling Fermi sheets at 295 K, for the sum over their triangles, in our DFT code, in which at least one calculation stopped for want of memory: 151 s on 16 vCPUs (Intel Xeon).", "r²SCAN with spin–orbit coupling Fermi sheets at 295 K, for the sum over their triangles, in our DFT code (18 atoms): 1,958 s on 32 vCPUs (Intel Xeon)."]}